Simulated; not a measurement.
{"formula": "CaSiO3", "space_group": "C2/c", "property": "point defect", "of": {"defect": "Li on Ca's site", "site": ["Ca", "8f", 0.0869, 0.2407, 0.499]}, "method": {"name": "DD-RSH-CAM supercell at one k-point, with the atoms held where r²SCAN left them after a search in PBEsol, and corrected for its size", "program": "VASP 6.6.1, with our DFT code for the band gap and the permittivities, and pydefect 0.10.1 for the correction", "known_error": "Four deep acceptors' levels were 0.4 to 1.2 eV deeper than measured."}, "notes": ["Charges from +1 to −1 were calculated, in a supercell of 90 atoms whose images lie 10.5 Å apart. There, at one mean-value k-point, away from Γ, VASP relaxed eleven defect structures with PBEsol, and then, with r²SCAN, the best at each charge that the defect held. A relaxation stops, often at its first step in the second functional, once it is predicted to gain under 4 meV more in the first or 8 meV in the second, and that gain is counted. One that runs out of steps may have up to 50 meV left. The size correction (after Kumagai and Oba) uses a static permittivity of 7.6 to 10.4 by axis. Of two sites it is on the one that is lowest at a charge of −1, by 0.15 eV in PBEsol. Its other charges were started only there, and on another site its levels may differ.", "VASP then ran DD-RSH-CAM on four of the defect's structures and on the perfect cell, with the atoms held. Those are the states that were stable in r²SCAN or might become so, and the hybrid hasn't tested any other charge. The valence-band top is the perfect cell's highest level, moved by r²SCAN's step from its k-point to the true top, and the gap of 8.9 eV is DD-RSH-CAM's by our DFT code. DD-RSH-CAM's share of exact exchange falls from 100% at short range to 37% at long range, which is the inverse of the crystal's electronic permittivity, and is half way between at 0.3 Å.", "This Li has no valence electron left to give once the defect's charge is −1, so at +1 the further holes are on the host's atoms. Only the nearest neighbours are listed, so longer bonds may be left out.", "The remaining notes are on the crystal's structure and ground state.", "A real form can lie above another if it is made at high pressure or temperature. DFT can also misrank two forms, as r²SCAN puts rutile above anatase, and hcp Co above bcc.", "The gap in r²SCAN is typically 20 to 30% too narrow, by our tests."], "caution": "Some of these results are doubtful; see the notes after them.", "structure": {"cell": {"a": 11.806, "b": 6.846, "c": 10.513, "beta": 111.26}, "sites": [["Ca", "4c", 0.25, 0.25, 0], ["Ca", "8f", 0.0869, 0.2407, 0.499], ["Si", "4e", 0, 0.8407, 0.25], ["Si", "8f", 0.1281, 0.4528, 0.2447], ["O", "4e", 0, 0.3581, 0.25], ["O", "8f", 0.0499, 0.0558, 0.8948], ["O", "8f", 0.1116, 0.3061, 0.7477], ["O", "8f", 0.1277, 0.4043, 0.096], ["O", "8f", 0.2293, 0.3989, 0.3876]], "relaxed_in": "r²SCAN", "starting_structure": "a measured one from the Crystallography Open Database"}, "values": {"host_band_gap_eV": 8.92, "stable_charges": [1, 0, -1], "further_charges_may_be_stable": true, "transition_levels": [{"charges": "+1/0", "above_valence_band_eV": 0.48, "below_conduction_band_eV": 8.43}, {"charges": "0/-1", "above_valence_band_eV": 2.77, "below_conduction_band_eV": 6.15}]}, "ground_state": {"method": "r²SCAN", "program": "our DFT code", "energy_above_hull_meV_per_atom": 17, "magnetic_order": "none"}, "notes_on_the_results": {"notes": ["As the Fermi level rises through the gap, the defect's charge goes from +1 to 0, then −1. (+1/0) lies 0.48 eV above the valence-band top and 8.43 eV below the conduction-band bottom. (0/−1) lies 2.77 eV above the valence-band top and 6.15 eV below the conduction-band bottom.", "Counting from the valence-band top, the study from r²SCAN's energies, in HSE06's gap of 6.5 eV, has (0/−1) at 1.85 eV. That puts (0/−1) 4.69 eV below HSE06's conduction-band bottom. That study's energy at a charge of 0 isn't plain r²SCAN's, whose self-interaction tends to spread a carrier. The trapped hole's energy is taken from its orbital, as calculated in the same structure without that carrier.", "At a charge of −1, it has 4 O at 1.89 to 2.53 Å, where Ca had 8 O at 2.27 to 2.61 Å (of which 4 O are now 3.09 to 3.46 Å away), and lies 0.8 Å off the site. At a charge of 0, with one unpaired electron and 86% of the atoms' spin on one O, it has 4 O at 1.88 to 2.48 Å, where Ca had 8 O at 2.27 to 2.61 Å (of which 4 O are now 3.15 to 3.46 Å away), and lies 0.9 Å off the site. At a charge of +1, it has 3 O at 1.92 to 2.05 Å, where Ca had 8 O at 2.27 to 2.61 Å (of which 5 O are now 2.76 to 3.63 Å away), and lies 0.9 Å off the site, and 2 O atoms have moved 0.8 Å off their sites.", "At a charge of 0, DD-RSH-CAM leaves a force of 1.5 eV/Å, net of any in the perfect cell, on an atom, so that state might gain up to some tenths of an eV by relaxing. With self-interaction taken out, the study in r²SCAN traps a hole 1.85 eV from the valence-band top, at a charge of 0. Methods can differ by half an eV or more on such a carrier, even on one structure.", "No starting structure put a second hole into the first one's distortion, so a state with two may lie lower than any here, which would deepen its level or add one.", "In the study in r²SCAN, the last hole at a charge of +1 is bound hardly more deeply, if at all, than one that traps itself in the perfect crystal, which gains 1.05 eV with its self-interaction avoided. So it may belong or pass to the host, and that charge may not be stable. In our tests on nine oxides of Zn, Cd or main-group metals, DD-RSH-CAM's gap was always wider than the measured one, by 0.7 eV on average. So this gap may be too wide, and levels may lie nearer one edge or both than is given.", "The remaining notes are on the crystal's structure and ground state.", "The crystal lies 17 meV per atom above another structure of this formula, a measured one (COD 9005777) in space group P-1."]}, "run_times": {"this_property": ["Our DFT code, r²SCAN DFPT permittivity and Born charges with their ground state (30 atoms, 24 k-points, further k-points of its own for the field's response): 26 s on 16 vCPUs (AMD EPYC).", "Our DFT code, RPA@r²SCAN dielectric matrix at one q-point with its ground state (30 atoms, 3 k-points, 1,652 empty bands, 150 eV screening cutoff): 56 s on 16 vCPUs (AMD EPYC).", "Our DFT code, DD-RSH-CAM single point (30 atoms, 15 k-points): 90 s on 16 vCPUs (Intel Xeon 6975P-C).", "Our DFT code, DD-RSH-CAM's screened stand-in single point with band energies (30 atoms, 15 k-points, bands at 1 k-point): 94 s on 16 vCPUs (AMD EPYC).", "Our DFT code, r²SCAN single point (30 atoms, 24 k-points): 11 s on 4 vCPUs (AMD EPYC).", "Our DFT code, HSE06 single point with band energies (30 atoms, 15 k-points, bands at 1 k-point): 64 s on 16 vCPUs (AMD EPYC).", "Our DFT code, r²SCAN single point with band energies (30 atoms, 63 k-points, bands at 4 k-points): 11 s on 16 vCPUs (AMD EPYC).", "Our DFT code, r²SCAN DFPT Γ-point phonons, permittivity and Born charges with their ground state (30 atoms, 24 k-points, further k-points of its own for the field's response): 6 s on one H100 GPU.", "pydefect, finite-size charge corrections, 28 runs: 2 to 6 s each on 4 vCPUs (AMD EPYC), summing to 76 s.", "Its runs, timed or not, include those on the perfect crystal, and the semilocal search for the defect's structures."]}}